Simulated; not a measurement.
{"formula": "GdRh", "space_group": "Pm-3m", "property": "relaxed structure and ground state", "method": {"name": "r²SCAN+rVV10", "program": "dft", "in_general": "The crystal is relaxed with density functional theory in a plane-wave PAW code, using r²SCAN+rVV10, with spin. That is r²SCAN, a meta-GGA functional, with the nonlocal rVV10 term for dispersion forces. DFT starts from a learned potential's guess (PET-MAD or PET-OMat) where that lies near the starting structure, and from the starting structure too where the guess goes far. A few collinear magnetic orders are tried wherever a moment survives, and the relaxation keeps the starting symmetry unless such an order lowers it. All this is at 0 K, for perfectly ordered crystals, without zero-point energy, spin–orbit coupling or a Hubbard U."}, "caution": "Some of these results are doubtful; see the notes after them.", "values": {"volume_Å3_per_atom": 20.17, "density_g_per_cm3": 10.71, "formation_energy_eV_per_atom": -0.775, "cohesive_energy_eV_per_atom": 5.83, "band_gap_eV": 0.0, "magnetic_order": "ferromagnetic", "net_spin_moment_μB_per_formula_unit": 6.95, "largest_atomic_spin_moment_μB": 7.08}, "structure": {"cell": {"a": 3.429}, "sites": [["Gd", "1a", 0, 0, 0], ["Rh", "1b", 0.5, 0.5, 0.5]], "relaxed_in": "r²SCAN+rVV10", "starting_structure": "a measured one from the Crystallography Open Database", "before_relaxation": {"space_group": "Pm-3m", "cell": {"a": 3.435}, "sites": [["Gd", "1a", 0, 0, 0], ["Rh", "1b", 0.5, 0.5, 0.5]]}}, "measured": ["Measured at an unlisted temperature: a = 3.435 Å (Zeitschrift für Metallkunde 64, 197, 1973; COD 1523669). The relaxed volume is 0.5% smaller."], "notes_on_the_results": {"notes": ["Relaxed GdRh: space group Pm-3m, 2 atoms in the primitive cell, 20.17 Å³ per atom, 10.71 g/cm³", "Neighbours: Gd has 8 Rh at 2.97 Å and 6 Gd at 3.43 Å. Rh has 8 Gd at 2.97 Å and 6 Rh at 3.43 Å.", "Formation energy: −0.775 eV per atom, from ferromagnetic hcp Gd (space group P6_3/mmc) and fcc Rh (space group Fm-3m).", "Cohesive energy: 5.83 eV per atom, from free atoms. The elements' own are Gd 4.29, Rh 5.82. The calculated values leave out spin–orbit coupling.", "Magnetism: ferromagnetic, with a net moment of 6.95 μB per formula unit (μ₀M = 2.009 T). The moments within atomic spheres, whose radii are about 0.4 of each atom's shortest bond and so grow with it, are Gd 7.08, Rh −0.34 μB. The opposed moments on Rh are too small to count in the order's name, and over 0.5 μB they would make it ferrimagnetic.", "This is the lowest state found from ten collinear starts. On the structure relaxed from parallel spins, rougher runs with fewer k-points give the states these energies in meV per Gd, by the share of pairs that are opposed: parallel, 0; half of Gd–Gd at 3.43 Å, half at 4.85 Å and 3/4 of Gd–Rh at 2.97 Å (0.2 μB on Rh), +8.9; 2/3 of Gd–Gd at 3.43 Å and 2/3 at 4.85 Å (no moment on Rh), +12.9. With each relaxed and with the full k-points, the best other state of short period lies 11.2 meV per Gd higher. An order that turns over less often, as with two layers up and two down, or unevenly, as with one spin in four, lies closer to parallel spins, at +8.1 meV per Gd with the full k-points, but isn't counted as the best other state. The list leaves out further states, from +13.8 up.", "Band gap (r²SCAN+rVV10): none, so it is a metal. The density of states at the Fermi level, averaged over about 0.1 eV, is 0.41 per eV per atom. Its spin polarisation is 1%, in favour of the majority spin."], "on_the_method": {"caveats": ["The calculated values leave out spin–orbit coupling."]}}, "run_times": {"this_calculation": ["r²SCAN+rVV10 single point, 12 runs (spin-polarised): from 4 s (2 atoms, 1,372 k-points, light settings) to 76 s (8 atoms, 432 k-points, light settings) on 4 vCPUs (AMD EPYC), summing to 4.6 min.", "r²SCAN+rVV10 single point, 2 runs (8 atoms, spin-polarised): 38 s (11×11×11 k-mesh) and 45 s (432 k-points, light settings) on 16 vCPUs.", "r²SCAN+rVV10 relaxation (2 atoms, 2,000 k-points, spin-polarised, 5 steps): 30 s on 4 vCPUs (AMD EPYC).", "r²SCAN+rVV10 relaxation, 2 runs (spin-polarised): 19 s (2 atoms, 5,324 k-points, 2 steps) and 84 s (4 atoms, 2,662 k-points, 7 steps) on 16 vCPUs (Intel Xeon).", "r²SCAN+rVV10 single point with band energies (2 atoms, 5,324 k-points, bands at 190 k-points, spin-polarised): 21 s on 4 vCPUs (AMD EPYC).", "Together these used 71 vCPU-minutes."]}}